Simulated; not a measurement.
{"formula": "La3GaN", "space_group": "Pm-3m", "property": "relaxed structure and formation energy", "method": {"name": "r²SCAN+rVV10", "program": "dft", "known_error": "On compounds with a large volume per atom in our tests, it missed measured formation enthalpies by 0.06 eV per atom and volumes by 1.7% on average. Its competing phases and elements may have used one too. Put on one zero, their energies agreed within 0.13 meV per atom in nine of ten, but about one magnetic run in fifty ended in another state."}, "notes": ["A learned potential took the relaxation's first steps, and DFT finished it. No distortion of lower symmetry was looked for, except any that an order of spins or orbitals brings, so the crystal may be unstable against one.", "The hull is built from a list of measured and predicted phases of these elements, in the same method. Most of those were relaxed by a learned potential and then loosely by DFT, which in a few left the potential's cell as it was.", "The states at the Fermi level are averaged over about 0.1 eV.", "The formation energy is relative to double hcp La, α-Ga and N₂ molecules."], "values": {"formation_energy_eV_per_atom": -0.98, "energy_above_hull_meV_per_atom": 0, "cohesive_energy_eV_per_atom": 5.08, "band_gap_eV": 0.0, "states_at_fermi_level_per_eV_per_atom": 0.44, "unenhanced_sommerfeld_coefficient_mJ_per_K2_per_mol_of_atoms": 1.05, "density_g_per_cm3": 6.45, "volume_Å3_per_atom": 25.75, "magnetic_order": "none", "dimensions_of_bonding": 3, "is_polar": false, "nearest_neighbours_Å": {"La–N": 2.52, "La–Ga": 3.57}, "neighbours": {"La": "2 N at 2.52 Å (180° apart), 8 La at 3.57 Å and 4 Ga at 3.57 Å", "Ga": "12 La at 3.57 Å [cuboctahedron]", "N": "6 La at 2.52 Å [NLa₆ octahedron]"}, "lowest_mixture_of_other_formulas": [{"formula": "La4N3", "space_group": "R-3m", "share_of_atoms": 0.467, "formation_energy_eV_per_atom": -1.388, "structure_is_from": "OQMD"}, {"formula": "La3Ga2", "space_group": "C2/c", "share_of_atoms": 0.444, "formation_energy_eV_per_atom": -0.59, "structure_is_by_analogy": true}, {"formula": "La3Ga", "space_group": "P2_1/c", "share_of_atoms": 0.089, "formation_energy_eV_per_atom": -0.387, "structure_is_from": "our own calculations"}], "energy_above_that_mixture_meV_per_atom": -35}, "structure": {"cell": {"a": 5.049}, "sites": [["La", "3c", 0, 0.5, 0.5], ["Ga", "1a", 0, 0, 0], ["N", "1b", 0.5, 0.5, 0.5]], "relaxed_in": "r²SCAN+rVV10", "before_relaxation": {"source": "a calculated one from the Alexandria database", "space_group": "Pm-3m", "cell": {"a": 5.069}, "sites": [["La", "3c", 0, 0.5, 0.5], ["Ga", "1a", 0, 0, 0], ["N", "1b", 0.5, 0.5, 0.5]]}}, "notes_on_the_results": {"notes": ["Another structure of this formula, one built by analogy with a form of La₃ZnN, in space group Imma, is level with the crystal, and has nearly the same volume.", "The relaxed crystal is itself among the listed phases, one built by analogy with a form of La₃AlN.", "No lower state came from starting with parallel spins."]}, "run_times": {"relaxation_and_ground_state": ["The learned potential PET-MAD, first guess at the structure, which DFT may not use (5 atoms): 10 s on 4 vCPUs (Intel Xeon).", "r²SCAN+rVV10 single point, 5 runs (5 atoms): from 8 s to 12 s (both of those: 256 k-points, spin-polarised, light settings) on 4 vCPUs (AMD EPYC), summing to 49 s.", "r²SCAN+rVV10 relaxation (5 atoms, 500 k-points, 4 steps): 16 s on 4 vCPUs (AMD EPYC).", "r²SCAN+rVV10 single point with band energies (5 atoms, 500 k-points, bands at 78 k-points): 14 s on 4 vCPUs (AMD EPYC).", "Together these used 5.9 vCPU-minutes."]}}